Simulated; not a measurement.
{"formula": "Na5CrCl8", "space_group": "Cmmm", "property": "orbital make-up of the electronic states", "method": {"name": "r²SCAN+U+rVV10 (U = 1 eV on Cr), with Löwdin's projections of the states", "program": "our DFT code", "known_error": "In our tests on eleven compounds of Cr to Ni, VASP's U, which acts on other orbitals than our DFT code's, gave the d states 1 to 9 points more of the valence edge, in one made the lowest empty state another band's, and moved the d states' centre up by up to 0.4 eV and the anion's p down by up to 0.6 in the five where those were compared, while another choice of orbitals often changes a share by 10 to 60% of itself."}, "notes": ["Our DFT code projects the states on free atoms' orbitals, made orthogonal by Löwdin's method, and our own script averages over energy, so counts and shares are approximate.", "A shell's centre is the mean energy of the middle 80% of its filled states, over all its element's atoms, and its marks are the means around their 10% and 90% points. Its count includes its share of the bonds, so a formally empty shell has one too.", "Energies are from the valence-band top, and states are counted down to −17 eV. A shell may have gaps between its marks, so its centre is a mean and needn't be a level. Weight in a distant band can pull a mark far out, and the centre too.", "The U lowers the filled states of the shell that it acts on and raises the empty ones, so these figures depend on its size.", "The shares of the highest filled and the lowest empty state are means over any states that are degenerate with them. Those within 0.3 eV can differ, since a flatter band nearby can outweigh that state.", "The rest of the states lies in shells that aren't named, such as most elements' outer s, or in no orbital, as between the atoms. Most metals' empty p shells aren't projected on, so their neighbours' counts and shares take in part of that weight.", "The remaining notes are on the crystal's structure and ground state.", "In our tests on five chlorides and bromides, the gap in r²SCAN with a U was up to 1.5 eV too narrow.", "r²SCAN+U+rVV10 can choose the wrong magnetic order, or give one to a crystal that really has none."], "caution": "The crystal's structure or ground state is in some doubt; see the notes after the results.", "values": {"filled_shells": {"Cr 3d": {"electrons_per_atom": 4.4, "centre_eV": -1.75, "lower_mark_eV": -4.1, "upper_mark_eV": -0.1}, "Cl 3p": {"electrons_per_atom": 5.6, "centre_eV": -1.26, "lower_mark_eV": -2.7, "upper_mark_eV": -0.3}}, "shares_within_0.3_eV_of_the_valence_band_top_percent": {"Cl 3p": 83, "Cr 3d": 16, "the rest": 1}, "shares_within_0.3_eV_of_the_conduction_band_bottom_percent": {"Cr 3d": 61, "Cl 3p": 34, "the rest": 5}, "shares_of_the_highest_filled_state_percent": {"Cl 3p": 66, "Cr 3d": 33, "the rest": 2}, "shares_of_the_lowest_empty_state_percent": {"Cr 3d": 63, "Cl 3p": 32, "the rest": 5}, "other_spins_edge_below_the_valence_band_top_eV": 0.09, "other_spins_edge_above_the_conduction_band_bottom_eV": 1.35, "top_and_bottom_have_opposite_spins": false}, "structure": {"cell": {"a": 7.763, "b": 10.914, "c": 7.816}, "sites": [["Na", "2a", 0, 0, 0], ["Na", "8m", 0.25, 0.25, 0.2427], ["Cr", "2d", 0, 0, 0.5], ["Cl", "4i", 0, 0.2505, 0], ["Cl", "4j", 0, 0.2187, 0.5], ["Cl", "8o", 0.2173, 0, 0.287]], "relaxed_in": "r²SCAN+U+rVV10 (U = 1 eV on Cr)", "starting_structure": "a calculated one, made by putting other elements into a structure from the Materials Project or the Crystallography Open Database and relaxing it with the learned potential PET-OMat"}, "ground_state": {"method": "r²SCAN+U+rVV10", "program": "our DFT code", "energy_above_hull_meV_per_atom": 12, "magnetic_order": "ferromagnetic", "kind_of_order_is_decided_in_this_method": false}, "notes_on_the_results": {"notes": ["The remaining notes are on the crystal's structure and ground state.", "The magnetic order is undecided, since the lowest states are too close to rank with confidence."]}, "run_times": {"this_property": ["Our DFT code, r²SCAN+U+rVV10 single point with density of states (14 atoms, 4×4×4 k-mesh, 567-point k-mesh for the density of states, spin-polarised): 50 s on 16 vCPUs (Intel Xeon)."]}}